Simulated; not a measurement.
{"series": "AlH2Br* → AlH2* + Br*, on the clean faces of conductors", "what_changes": "the face", "about": "These values are gathered from the members' own records, and the series may have further members that aren't given here. A pair of members is compared in the methods that have both. The methods disagree on it if two put it in opposite orders, each by more than any stated margin, and it's otherwise too close to tell if one is within that margin. Signs are counted likewise. A percentage is null where the mean size is within the margin. Agreement between methods doesn't show that they're right.", "quantities": [{"quantity": "the reaction's energy, in eV", "methods_and_checks": ["Plane-wave PAW DFT. rev-vdW-DF2 made the structures and vibrations, from starts that learned potentials proposed, and r²SCAN+rVV10, optB88-vdW and RPBE are single points on those structures. optB88-vdW is close kin to rev-vdW-DF2, so their agreement shows little, and RPBE has no dispersion, so it binds large fragments too weakly. A star marks what is adsorbed. Each fragment is alone in its cell on a clean face, where a film that grows is crowded and rough. Energies are electronic, with no zero-point energy unless they say so. Against 9 binding energies of H, O and small molecules on Ru, Rh and Ir, derived from measurements, the mean absolute error was 0.33 eV (29% of the mean size) in rev-vdW-DF2, 0.49 (43%) in r²SCAN+rVV10, 0.33 (29%) in optB88-vdW and 0.29 (25%) in RPBE. In rev-vdW-DF2, all of them were too strong. RPBE's error is mostly that of NH₃ and two alkanes, which it binds too weakly or not at all. In rev-vdW-DF2, 7 differences between them of over 0.2 eV (0.61 on average) were 25% off, and 100% had the right sign. So rev-vdW-DF2 missed our pass mark (0.2 eV and 25%, with differences under 50% off and 85% right in sign). Trends between faces are barely tested. No measured case had a halogen, a precursor or a large ligand, or was on Mo or a compound. In all 26 whole reactions that were checked against tabulated enthalpies (of metal halides, carbonyls and RuO₄), all four methods put the way from the gaseous precursor to the film too far uphill, by a mean 1.6 to 1.9 eV a molecule (47% to 57% of the mean size). Their spread doesn't show this error, and how it's shared among the steps is unknown."], "members": [{"member": "Al₃Sc(111)", "rev-vdW-DF2": -0.43, "r²SCAN+rVV10": -0.38, "optB88-vdW": -0.41, "RPBE": -0.32}, {"member": "Al₃Ta(110)", "rev-vdW-DF2": 0.48, "r²SCAN+rVV10": 0.59, "optB88-vdW": 0.49, "RPBE": 0.49}, {"member": "Al₃Ti(110)", "rev-vdW-DF2": 0.24, "r²SCAN+rVV10": 0.3, "optB88-vdW": 0.25, "RPBE": 0.27}, {"member": "D0₂₃-ZrAl₃(110)", "rev-vdW-DF2": 0.09, "r²SCAN+rVV10": 0.15, "optB88-vdW": 0.12, "RPBE": 0.13}, {"member": "Mo(110)", "rev-vdW-DF2": -0.42, "r²SCAN+rVV10": -0.41, "optB88-vdW": -0.39, "RPBE": -0.13}, {"member": "W(110)", "rev-vdW-DF2": -0.19, "r²SCAN+rVV10": -0.19, "optB88-vdW": -0.15, "RPBE": 0.12}, {"member": "γ-TiAl(110)", "note": "AlH2Br* is 0.13 eV higher in rev-vdW-DF2 in the lowest pose found with no bond past the usual limit.", "rev-vdW-DF2": 0.42, "r²SCAN+rVV10": 0.48, "optB88-vdW": 0.4, "RPBE": 0.38}], "agreement": {"margin": 0.05, "all methods but RPBE": {"on_each_member's_sign": {"agree": 7, "disagree": 0}, "on_each_pair's_order": {"agree": 20, "disagree": 0, "too_close_to_tell": 1}}, "all methods": {"on_each_member's_sign": {"agree": 6, "disagree": 1}, "on_each_pair's_order": {"agree": 19, "disagree": 0, "too_close_to_tell": 2}}, "r²SCAN+rVV10 against rev-vdW-DF2": {"on_each_member's_sign": {"agree": 7, "disagree": 0}, "on_each_pair's_order": {"agree": 20, "disagree": 0, "too_close_to_tell": 1}, "mean_difference": 0.05, "mean_absolute_difference_as_percent_of_the_mean_size": 15.4, "mean_absolute_difference_in_changes_between_members_as_percent_of_their_mean_size": 9.1}, "optB88-vdW against rev-vdW-DF2": {"on_each_member's_sign": {"agree": 7, "disagree": 0}, "on_each_pair's_order": {"agree": 20, "disagree": 0, "too_close_to_tell": 1}, "mean_difference": 0.0171, "mean_absolute_difference_as_percent_of_the_mean_size": 7.0, "mean_absolute_difference_in_changes_between_members_as_percent_of_their_mean_size": 5.0}, "RPBE against rev-vdW-DF2": {"on_each_member's_sign": {"agree": 6, "disagree": 1}, "on_each_pair's_order": {"agree": 19, "disagree": 0, "too_close_to_tell": 2}, "mean_difference": 0.107, "mean_absolute_difference_as_percent_of_the_mean_size": 36.6, "mean_absolute_difference_in_changes_between_members_as_percent_of_their_mean_size": 34.9}}}, {"quantity": "the barrier, as the rise from the reactants to the highest of them, the top and the products, in eV", "methods_and_checks": ["Plane-wave PAW DFT. rev-vdW-DF2 made the structures and vibrations, from starts that learned potentials proposed, and r²SCAN+rVV10, optB88-vdW and RPBE are single points on those structures. optB88-vdW is close kin to rev-vdW-DF2, so their agreement shows little, and RPBE has no dispersion, so it binds large fragments too weakly. A star marks what is adsorbed. Each fragment is alone in its cell on a clean face, where a film that grows is crowded and rough. Energies are electronic, with no zero-point energy unless they say so. Against 15 barriers of small molecules on Ru, Rh, Ir and NiAl, derived from measurements (three are those of functionals that match molecular beams, one of them RPBE), the mean absolute error was 0.41 eV (46% of the mean size) in rev-vdW-DF2, 0.50 (55%) in r²SCAN+rVV10, 0.35 (39%) in optB88-vdW and 0.16 (18%) in RPBE. On average rev-vdW-DF2 put the 7 from the gas 0.56 eV (77%) too low, the 5 splittings on the surface 0.29 eV (31%) too low and the 3 recombinations 0.28 eV (22%) too high. In rev-vdW-DF2, 29 differences between them of over 0.2 eV (0.87 on average) were 58% off, and 86% had the right sign. So rev-vdW-DF2 missed our pass mark (0.2 eV and 25%, with differences under 50% off and 85% right in sign). RPBE met it. Trends between faces are barely tested. No measured case had a halogen, a precursor or a large ligand, or was on Mo or a silicide. In all 26 whole reactions that were checked against tabulated enthalpies (of metal halides, carbonyls and RuO₄), all four methods put the way from the gaseous precursor to the film too far uphill, by a mean 1.6 to 1.9 eV a molecule (47% to 57% of the mean size). Their spread doesn't show this error, and how it's shared among the steps is unknown."]}]}